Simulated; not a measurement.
{"formula": "Ag9BS6", "space_group": "P1", "property": "relaxed structure and formation energy", "method": {"name": "r²SCAN", "program": "dft", "known_error": "On compounds other than oxides and halides in our tests, it missed measured formation enthalpies by 0.06 eV per atom and volumes by 1.6% on average. Its competing phases and elements may have used any of our builds. Put on one zero, their energies agreed within 0.13 meV per atom in nine of ten, but about one magnetic run in fifty ended in another state."}, "notes": ["A learned potential took the relaxation's first steps, and DFT finished it. No distortion of lower symmetry was looked for, except any that an order of spins or orbitals brings, so the crystal may be unstable against one.", "The hull is built from a list of measured and predicted phases of these elements, in the same method. Most of those were relaxed by a learned potential and then loosely by DFT, which in a few left the potential's cell as it was.", "In our tests the cohesive energies of 22 transition metals missed by 0.4 eV per atom on average, and a compound carries its elements' errors in proportion.", "A label such as Ag1 counts that element's sites, in the structure's order.", "The formation energy is relative to fcc Ag, α-rhombohedral B and orthorhombic S₈.", "Our list of phases has no other structure of this formula, so none was compared.", "r²SCAN puts Cu's and Ag's filled d levels too high, so such a compound's gap is typically 0.6 to 1.1 eV too narrow, and can close."], "caution": "Some of these results are doubtful; see the notes after them.", "values": {"formation_energy_eV_per_atom": -0.19, "energy_above_hull_meV_per_atom": 0, "cohesive_energy_eV_per_atom": 3.3, "band_gap_eV": 0.66, "gap_is_direct": false, "least_direct_gap_eV": 0.68, "density_g_per_cm3": 6.51, "volume_Å3_per_atom": 18.73, "magnetic_order": "none", "dimensions_of_bonding": 3, "is_polar": true, "nearest_neighbours_Å": {"B–S": 1.93, "Ag–S": 2.46}, "neighbours": {"Ag1": "4 S (1 at 2.61, 2 at 2.69 and 1 at 2.73 Å) and 5 Ag at 2.84 to 3.37 Å [AgS₄ tetrahedron, angles 102 to 116°]", "Ag2": "5 S (3 at 2.60 to 2.65 and 2 at 3.36 to 3.41 Å) and 6 Ag at 2.83 to 3.37 Å", "Ag3": "2 S at 2.49 and 2.50 Å (166° apart) and 7 Ag at 2.87 to 3.11 Å [1 more S at 3.33 Å]", "Ag4 and Ag8": "4 S (3 at 2.51 to 2.62 and 1 at 3.05 to 3.08 Å) and 4 Ag at 2.86 to 3.33 Å", "Ag5": "4 S at 2.50 to 2.88 Å and 3 Ag (2 at 2.89 and 1 at 2.99 Å) [AgS₄ tetrahedron, uneven bonds, angles 98 to 117°]", "Ag6": "3 S (1 at 2.46, 1 at 2.50 and 1 at 3.32 Å, the nearest two 155° apart) and 6 Ag at 2.84 to 3.18 Å [1 more S at 3.48 Å]", "Ag7": "4 S at 2.55 to 2.98 Å and 4 Ag (1 at 2.83, 1 at 2.92 and 2 at 2.99 Å)", "Ag9": "3 S (1 at 2.47, 1 at 2.48 and 1 at 2.62 Å) and 4 Ag at 2.92 to 3.33 Å", "B": "4 S at 1.93 to 1.96 Å", "S1 and S5": "1 B at 1.93 to 1.94 Å and 4 Ag (3 at 2.47 to 2.65 and 1 at 2.98 to 3.32 Å)", "S2": "1 B at 1.95 Å and 5 Ag (4 at 2.50 to 2.68 and 1 at 3.36 Å)", "S3": "8 Ag at 2.46 to 3.08 Å", "S4": "1 B at 1.96 Å and 4 Ag at 2.50 to 2.69 Å", "S6": "7 Ag at 2.53 to 2.73 Å"}, "shortest_distances_of_other_pairs_Å": {"Ag–B": 3.51}, "lowest_mixture_of_other_formulas": [{"formula": "Ag2S", "space_group": "Cmcm", "share_of_atoms": 0.562, "formation_energy_eV_per_atom": -0.125, "structure_is_from": "the Materials Project"}, {"formula": "Ag3BS3", "space_group": "C2/c", "share_of_atoms": 0.438, "formation_energy_eV_per_atom": -0.27, "structure_is_by_analogy": true}], "energy_above_that_mixture_meV_per_atom": -2}, "structure": {"cell": {"a": 7.466, "b": 7.469, "c": 7.486, "alpha": 90.58, "beta": 119.22, "gamma": 119.44}, "sites": [["Ag", "1a", 0, 0, 0], ["Ag", "1a", 0.0145, 0.2612, 0.3816], ["Ag", "1a", 0.3261, 0.1055, 0.4981], ["Ag", "1a", 0.339, 0.3267, 0.8968], ["Ag", "1a", 0.4026, 0.7879, 0.3891], ["Ag", "1a", 0.5687, 0.5844, 0.6983], ["Ag", "1a", 0.7537, 0.389, 0.4617], ["Ag", "1a", 0.8292, 0.8147, 0.4182], ["Ag", "1a", 0.8626, 0.3636, 0.8887], ["B", "1a", 0.3856, 0.8637, 0.9057], ["S", "1a", 0.1652, 0.7628, 1.0017], ["S", "1a", 0.186, 0.7625, 0.5896], ["S", "1a", 0.3651, 0.3875, 0.3179], ["S", "1a", 0.5949, 0.7522, 1.0084], ["S", "1a", 0.6025, 0.1794, 0.0273], ["S", "1a", 0.8698, 0.1226, 0.6392]], "relaxed_in": "r²SCAN", "before_relaxation": {"source": "a guess, made by putting other elements into another crystal's structure, and relaxing or resizing it with learned potentials", "space_group": "P1", "cell": {"a": 7.414, "b": 7.475, "c": 7.494, "alpha": 90.28, "beta": 118.92, "gamma": 119.33}, "sites": [["Ag", "1a", 0, 0, 0], ["Ag", "1a", 0.0008, 0.2618, 0.3701], ["Ag", "1a", 0.322, 0.1121, 0.5028], ["Ag", "1a", 0.3366, 0.3344, 0.8946], ["Ag", "1a", 0.4053, 0.8003, 0.3899], ["Ag", "1a", 0.5745, 0.5888, 0.6928], ["Ag", "1a", 0.7406, 0.39, 0.454], ["Ag", "1a", 0.8182, 0.8133, 0.4067], ["Ag", "1a", 0.8617, 0.3635, 0.8833], ["B", "1a", 0.3765, 0.8623, 0.8977], ["S", "1a", 0.1589, 0.7614, 0.9985], ["S", "1a", 0.1771, 0.76, 0.5835], ["S", "1a", 0.3497, 0.3883, 0.3085], ["S", "1a", 0.5891, 0.753, 0.9993], ["S", "1a", 0.5904, 0.1761, 0.0146], ["S", "1a", 0.8671, 0.1254, 0.6326]]}}, "notes_on_the_results": {"notes": ["With a gap as narrow as this crystal's, r²SCAN can put the wrong valley lowest, as it does in Ge.", "Through its 2 to 5 S, each Ag shares a face with 0 to 1 Ag, edges with 0 to 4 Ag and 0 to 1 B, and corners with 11 to 16 Ag (Ag–S–Ag 65 to 168°) and 1 to 2 B. Through its 4 S, B shares an edge with 1 Ag, and corners with 16 Ag.", "The relaxed crystal is itself among the listed phases, one built by analogy with a form of Ag₉AlS₆.", "No moments survive from a start with parallel spins.", "The band gap is indirect, from a point near k = (0.1, 0.14, −0.1) to Γ. At their nearest, the two edges' k-points lie 0.20 Å⁻¹ apart. The least direct gap lies at Γ. Here k is in the reciprocal axes of the conventional cell."]}, "run_times": {"relaxation_and_ground_state": ["The learned potential PET-MAD, first guess at the structure, which DFT may not use (16 atoms): 10 s on 4 vCPUs (AMD EPYC).", "r²SCAN single point (16 atoms, 3×3×3 k-mesh, spin-polarised): 45 s on 4 vCPUs (AMD EPYC).", "r²SCAN single point, 2 runs (16 atoms): 25 s (5×5×5 k-mesh) and 33 s (192 k-points) on 16 vCPUs (AMD EPYC).", "r²SCAN relaxation (16 atoms, 4×4×4 k-mesh, 6 steps): 28 s on 16 vCPUs (AMD EPYC).", "r²SCAN single point with band energies, 2 runs (16 atoms, 100 k-points): 45 s (bands at 229 k-points) and 49 s (bands at 22 k-points) on 16 vCPUs.", "Together these used 52 vCPU-minutes."]}}